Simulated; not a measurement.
{"formula": "NaSbS2", "space_group": "C2/c", "property": "band gap under pressure", "method": {"name": "r²SCAN, from cells of slightly less and more volume with the shape and atoms relaxed, at 0 K", "program": "dft", "known_error": "In our tests of r²SCAN on nine mostly stiff crystals without moments, the gap's dE/d ln V was on average 1.0 eV from the measured one and its dE/dP 7 meV per GPa, though a soft crystal's error per GPa can be many times that."}, "notes": ["The slopes leave out spin–orbit coupling, which can change them.", "The remaining notes are on the crystal's structure and ground state.", "The gap in r²SCAN is typically 20 to 30% too narrow, by our tests."], "values": {"gap_slope_with_pressure_meV_per_GPa": -188, "gap_slope_with_log_volume_eV": 4.71, "least_direct_gap_slope_with_log_volume_eV": 3.83, "hydrostatic_bulk_modulus_GPa": 25.1}, "structure": {"cell": {"a": 8.285, "b": 8.328, "c": 6.863, "beta": 124.58}, "sites": [["Na", "4e", 0, 0.1343, 0.25], ["Sb", "4e", 0, 0.6015, 0.25], ["S", "8f", 0.2213, 0.4114, 0.2407]], "relaxed_in": "r²SCAN", "starting_structure": "a measured one from the Crystallography Open Database"}, "ground_state": {"method": "r²SCAN", "program": "dft", "energy_above_hull_meV_per_atom": 0, "band_gap_eV": 1.2, "band_gap_with_spin_orbit_eV": 1.15, "magnetic_order": "none"}, "notes_on_the_results": {"notes": ["With 2% less and more volume (steps of 0.02 in ln V), and the shape and atoms relaxed, the pressure changes by +0.53 and −0.47 GPa, which is a bulk modulus of 25.1 GPa. Each 1% of volume changes a by 0.28%, b by 0.53% and c by 0.15%, and the angles too.", "The r²SCAN gap changes by −97 meV when squeezed and by +91 meV when stretched, so dE/d ln V is 4.71 eV and dE/dP is −187.8 meV per GPa.", "The least direct gap changes by −80 meV when squeezed and by +74 meV when stretched, so its dE/d ln V is 3.83 eV and its dE/dP is −153.0 meV per GPa.", "The remaining notes are on the crystal's structure and ground state.", "The crystal's relaxation began in space group P-1 with 8 atoms in the primitive cell, and ended within 0.03 Å of the higher symmetry of space group C2/c."]}, "run_times": {"this_property": ["r²SCAN relaxation in a fixed cell, 9 runs (8 atoms, 240 k-points): from 10 s (1 step) to 31 s (6 steps) on 16 vCPUs (AMD EPYC), summing to 3.1 min.", "r²SCAN single point with band energies, 3 runs (8 atoms, 4×4×4 k-mesh, bands at 99 k-points): 14 to 16 s each on 4 vCPUs (AMD EPYC), summing to 46 s.", "Together these used 53 vCPU-minutes."]}}